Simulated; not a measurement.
{"step": "SiH2I2* → SiHI2* + H*", "covered_by": "Pt*, 28 in the cell, or 17.7 a nm²", "face": "PtSi(011)", "about": "Part of a network of reactions for the thermal atomic layer deposition of PtSi on itself. The slab was cut from the crystal at rev-vdW-DF2's lattice (a = 5.657, b = 3.626, c = 5.967 Å), and is 8.2 Å thick, with its lowest 50% of atoms held and Si outermost. In rev-vdW-DF2 it had the lowest surface energy of 37 endings of 9 low-index faces that aren't polar, each in its smallest cell, at chemical potentials midway between those of the film's equilibria with its two neighbouring solids. In rev-vdW-DF2's tests of this slab with Cl, CO and an adatom, a finer k-mesh than the energies' moved an energy of adsorption by up to 0.02 eV (1.4%), and more held layers by 0.11 eV (9.7%), where the percentages are of those energies' mean size.", "method": "Plane-wave PAW DFT in our DFT code. rev-vdW-DF2 made the structures and vibrations, from starts that learned potentials proposed, and r²SCAN+rVV10, optB88-vdW and RPBE are single points on those structures. optB88-vdW is close kin to rev-vdW-DF2, so their agreement shows little. RPBE has no dispersion, so it binds large fragments too weakly, to the slab and to each other. A star marks what is adsorbed. Energies are electronic, with no zero-point energy unless they say so. PET-MAD ran with D3 dispersion. The slab is Pt48Si48, with its lowest 48 atoms held, in a cell of 1.58 nm² by 27.5 Å, with a dipole correction. Its k-mesh is 2×2 shifted for structures and 2×2 shifted for energies, which are extrapolated from a Gaussian smearing of 0.2 eV. Each energy had a search for lower electronic states. rev-vdW-DF2's also tested for a magnet, and the other methods have spin only where it found one. In a bond or a structure the slab's atoms are marked (s) and the layer's (l), and z is from the slab's highest atom under the layer alone. Atoms count as bonded within 1.22 times the sum of their covalent radii plus 0.1 Å, and hollows of different stacking aren't told apart. Wavenumbers are with the slab held still, so by the reduced mass the stretch of a bond to one of its atoms is too low, by up to about half where that atom is much the lighter. The layer is held still too, so the stretch of a heavy atom's bond to one of its light atoms can be several times too low. The layer serves as the surface. Its atoms stay near their places in the lowest arrangement found in which all touch the slab, and none of the slab's moves by over about 1.8 Å. Each energy is taken against that layer alone. Whatever the equation names is added to the whole layer. Whether such a layer would form, or last at a process's temperature, isn't tested here. Each reactant and product is at its lowest found, in a cell of its own with the whole layer. But SiH2I2* was sought by landing the free molecule, so a lower form may lie behind a barrier. A path may pass through such a form, and the values still count from the given one.", "the_layer_alone_in_rev-vdW-DF2": {"copies_by_their_bonds": {"Pt to 1 Si": 14, "Pt to 1 Pt and 2 Si": 4, "Pt to 2 Pt and 1 Si": 4, "Pt to 1 Pt and 1 Si": 4, "Pt to 3 Pt and 2 Si": 2}, "contacts_of_bonding_length_between_copies": {"Pt–Pt": 84}, "it_rebuilds_the_face": "It moves atoms of the slab by up to about 1.1 Å."}, "search": "The learned potential PET-MAD began 18 scans and 40 guesses with the bonds half made, and refined the lowest. DFT tried 2 of its lowest paths, and a lower one may exist. Moves between sites are taken to be faster than the step.", "known_errors": ["Against 15 barriers of small molecules on Ru, Rh, Ir and NiAl, derived from measurements (three are those of functionals that match molecular beams, one of them RPBE), the mean absolute error was 0.41 eV (46% of the mean size) in rev-vdW-DF2, 0.50 (55%) in r²SCAN+rVV10, 0.35 (39%) in optB88-vdW and 0.16 (18%) in RPBE. On average rev-vdW-DF2 put the 7 from the gas 0.56 eV (77%) too low, the 5 splittings on the surface 0.29 eV (31%) too low and the 3 recombinations 0.28 eV (22%) too high. In rev-vdW-DF2, 29 differences between them of over 0.2 eV (0.87 on average) were 58% off, and 86% had the right sign. So rev-vdW-DF2 missed our pass mark (0.2 eV and 25%, with differences under 50% off and 85% right in sign). RPBE met it. Trends between faces are barely tested. No measured case had a halogen, a precursor or a large ligand, or was on Mo or a silicide.", "That check is of clean faces. Among spectators only two values were checked, water's binding among O on Ru and CO's barrier to burning among O on Rh (with 0.44 of a layer, against the measured 0.5), and the mean absolute error was 0.18 eV (20% of the mean size) in rev-vdW-DF2, 0.33 (37%) in r²SCAN+rVV10, 0.18 (21%) in optB88-vdW and 0.27 (30%) in RPBE. These are too few for a pass.", "A lower arrangement may exist. A fragment that is no step's reactant has seldom had such a start.", "Of 161 random states and tops on covered faces, a search twice as long from another seed found one lower by over 0.1 eV for 29 (18%), by 1.12 eV at most, and only a higher one for 25. It found one for 1 of the 2 that had none.", "In 14 random cases with no spin in the narrower cells, VASP's r²SCAN+rVV10 gave the saddles' heights over their two ends within 0.008 eV of this program's on average (1.0% of their mean size), and 0.04 eV at worst."], "outcome": "The top is a saddle that was converged on DFT's forces, with a negative curvature along its mode. DFT relaxations from its two sides gave the structures before and after it. Those could stop at 0.05 eV/Å, so either may be a shelf and no true minimum. The saddle's mode hardly changes the reacting Si–H distance, so it's mainly another motion, such as a turn, a slide or an approach to the slab.", "top_above_the_reactants_eV": {"covered": {"rev-vdW-DF2": 0.02, "r²SCAN+rVV10": 0.01, "optB88-vdW": 0.03, "RPBE": 0.04, "range": "0.03 eV, of values near zero (0.02 eV without RPBE)"}, "clean": {"rev-vdW-DF2": 0.34, "r²SCAN+rVV10": 0.34, "optB88-vdW": 0.46, "RPBE": 0.47}}, "top_above_the_free_molecule_eV": {"covered": {"rev-vdW-DF2": -1.34, "r²SCAN+rVV10": -1.47, "optB88-vdW": -1.39, "RPBE": 0.03, "range": "1.50 eV, 142% of their mean size (0.13 eV without RPBE)", "signs": "too near zero to tell"}, "clean": {"rev-vdW-DF2": -0.24, "r²SCAN+rVV10": -0.3, "optB88-vdW": -0.21, "RPBE": 0.76}}, "top_above_the_products_eV": {"covered": {"rev-vdW-DF2": 1.2, "r²SCAN+rVV10": 1.32, "optB88-vdW": 1.04, "RPBE": 1.25, "range": "0.28 eV, 23% of their mean size (0.28 eV without RPBE)"}, "clean": {"rev-vdW-DF2": 1.71, "r²SCAN+rVV10": 1.97, "optB88-vdW": 1.78, "RPBE": 1.98}}, "reaction_energy_eV": {"covered": {"rev-vdW-DF2": -1.18, "r²SCAN+rVV10": -1.31, "optB88-vdW": -1.01, "RPBE": -1.21, "range": "0.30 eV, 25% of their mean size (0.30 eV without RPBE)", "signs": "agree"}, "clean": {"rev-vdW-DF2": -1.37, "r²SCAN+rVV10": -1.63, "optB88-vdW": -1.33, "RPBE": -1.51}}, "rise_of_the_top_from_the_clean_face_eV": {"rev-vdW-DF2": -1.1, "r²SCAN+rVV10": -1.17, "optB88-vdW": -1.19, "RPBE": -0.73, "range": "0.46 eV, 44% of their mean size (0.09 eV without RPBE)", "signs": "agree"}, "rates": {"about": "By transition-state theory, at kT/h over the highest in free energy of the top and the two sides, with no tunnelling, diffusion or count of equivalent paths. Where two fragments meet, a constant is per site, and is to be multiplied by both coverages. The adsorbate's atoms vibrate harmonically on a rigid slab, with imaginary modes and those under 50 cm⁻¹ raised to that, which understates the entropy of what is loosely bound. They leave out the layer's own vibrations and the entropy of its arrangements.", "°C": [200, 300, 400], "forward": {"rev-vdW-DF2_zero_point_change_to_the_top_eV": -0.01, "rev-vdW-DF2_prefactor_over_the_top_at_300_°C_per_s": "2.5e+12", "log10_rate_constant_per_s": {"rev-vdW-DF2": [12.3, 12.3, 12.3], "r²SCAN+rVV10": [12.3, 12.4, 12.4], "optB88-vdW": [12.1, 12.2, 12.2], "RPBE": [12.0, 12.1, 12.2], "range": [0.3, 0.3, 0.2], "range_without_RPBE": [0.2, 0.2, 0.2]}}, "backward": {"rev-vdW-DF2_zero_point_change_to_the_top_eV": -0.01, "rev-vdW-DF2_prefactor_over_the_top_at_300_°C_per_s": "6.3e+12", "log10_rate_constant_per_s": {"rev-vdW-DF2": [0.1, 2.3, 3.9], "r²SCAN+rVV10": [-1.2, 1.2, 3.0], "optB88-vdW": [1.7, 3.7, 5.1], "RPBE": [-0.5, 1.8, 3.5], "range": [2.9, 2.5, 2.1], "range_without_RPBE": [2.9, 2.5, 2.1]}}, "from_the_gas": {"about": "Of an ideal gas that is trapped at every collision, and then either leaves or takes this step, on 15 sites a nm².", "collisions_per_site_and_s_at_10_Pa": [4800.0, 4400.0, 4000.0], "log10_chance_per_collision": {"rev-vdW-DF2": [0.0, 0.0, 0.0], "r²SCAN+rVV10": [0.0, 0.0, 0.0], "optB88-vdW": [0.0, 0.0, 0.0], "RPBE": [-4.9, -4.7, -4.6], "range": [4.9, 4.7, 4.6], "range_without_RPBE": [0.0, 0.0, 0.0]}}}, "in_rev-vdW-DF2": {"apart": {"SiH2I2*": "I to 1 Pt; H to 1 Pt; I to 2 Pt", "H*": "H to 2 Pt", "SiHI2*": "I to 1 Pt (×2); Si to 3 Pt"}, "along_the_path": {"before": {"eV_against_the_top_on_the_structures_mesh": -0.01, "parting_Si2–H3_Å": 1.55, "bonded": "I to 1 Pt; H to 1 Pt; I to 2 Pt"}, "top": {"eV_against_the_top_on_the_structures_mesh": 0.0, "parting_Si2–H3_Å": 1.57, "bonded": "I to 1 Pt; H to 1 Pt; I to 2 Pt"}, "after": {"eV_against_the_top_on_the_structures_mesh": -1.4, "parting_Si2–H3_Å": 2.92, "bonded": "I to 1 Pt; Si to 1 Pt; H to 2 Pt; I to 2 Pt"}}, "at_the_top": {"bonds_to_the_slab_Å": {"I1–Pt(l)": [2.94], "H3–Pt(l)": [1.81], "I5–Pt(l)": [2.75, 3.0]}, "own_bonds_Å": {"I1–Si2": 2.5, "Si2–H3": 1.57, "Si2–H4": 1.49, "Si2–I5": 2.57}, "bader_charge_e": 0.39, "bader_charges_e": {"I1": -0.32, "Si2": 1.92, "H3": -0.47, "H4": -0.61, "I5": -0.13}, "work_function_eV": {"the_layer_alone": 5.58, "with_it": 4.97}, "wavenumbers_cm-1": "68i 30 44 47 55 79 94 241 308 345 622 706 856 1577 2139", "structure_Å": "I1 0.00 0.00 4.59; Si2 1.87 -1.61 4.23; H3 2.82 -0.92 3.18; H4 2.52 -1.86 5.56; I5 0.77 -3.85 3.66; Pt(l) -0.44 0.05 1.69; Pt(l) 3.90 -1.41 1.81; Pt(l) 2.29 -5.55 2.12; Pt(l) 0.01 -2.62 1.03"}}, "notes": ["SiH2I2* is taken as it lands from the gas, with no full bond from its Si to the slab. A form with one may be much lower, and may be the one in which it lands on another face."], "doubts": ["Some of these results are doubtful; see the notes after them."], "notes_on_the_results": {"doubts": ["In rev-vdW-DF2 2 of 5 starts of SiH2I2* didn't stay as they were. The lowest of those became SiHI* + H* + I*, 1.99 eV below the given state, which may be short-lived.", "On PET-MAD 71 of 112 starts of SiH2I2* broke up, so it may split as it lands. Its state is only the lowest that stayed whole.", "SiHI2* has a pose 0.64 eV lower in rev-vdW-DF2 that counts as broken, though its I–Si distance is only 3.43 Å, so its energy depends on where a bond is taken to end.", "In rev-vdW-DF2 4 of 6 starts of SiHI2* didn't stay as they were. The lowest of those became SiH* + 2 I*, 1.41 eV below the given state, which may be short-lived."]}, "run_times": ["a search for a fragment's layers with the learned potential PET-MAD (128 atoms): 9,086 s on 16 vCPUs (AMD EPYC).", "anneals by molecular dynamics, and relaxations with a learned potential, and not DFT (124 atoms): 121 s on one shared H100.", "relaxations with a learned potential, and not DFT (124 atoms): 1 s on one shared H100.", "rev-vdW-DF2 relaxation of a slab in our DFT code, 5 runs (124 atoms): 133 to 484 s each on 16 vCPUs (AMD EPYC).", "rev-vdW-DF2 single point on a slab in our DFT code, with a search for lower electronic states, 4 runs (124 to 129 atoms): 82 to 1,051 s each on 16 vCPUs (AMD EPYC, Intel Xeon).", "a search for a fragment's poses with the learned potential PET-MAD (129 atoms): 1,286 s on 16 vCPUs (AMD EPYC).", "a search for a step's saddles with the learned potential PET-MAD (129 atoms): 1,865 s on 16 vCPUs (Intel Xeon).", "rev-vdW-DF2 search for a saddle and its ends in our DFT code, with the learned potential PET-MAD choosing the steps (129 atoms): 6,099 s on 16 vCPUs (Intel Xeon).", "r²SCAN+rVV10 single point on a slab in our DFT code, with a search for lower electronic states, 2 runs (124 to 129 atoms): 344 to 641 s each on 16 vCPUs (Intel Xeon).", "optB88-vdW single point on a slab in our DFT code, with a search for lower electronic states, 2 runs (124 to 129 atoms): 150 to 155 s each on 16 vCPUs (Intel Xeon).", "RPBE single point on a slab in our DFT code, with a search for lower electronic states, 2 runs (124 to 129 atoms): 64 to 66 s each on 16 vCPUs (AMD EPYC, Intel Xeon).", "rev-vdW-DF2 force constants of an adsorbate by finite differences in our DFT code (129 atoms): 951 s on 16 vCPUs (AMD EPYC)."]}